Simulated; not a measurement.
{"material": "amorphous H₃₂N₃₁B₂₂Si₁₅ at 2.492 g/cm³", "nominal_atomic_percent": {"B": 22.0, "H": 32.0, "N": 31.0, "Si": 15.0}, "how_its_cells_were_made": "Learned potentials (NEPs) cooled 6 melts of about 130 atoms (starting temperature 3600 to 3900 K) at 7.8 to 33 K/ps, at the stated density. Of several coolings of each, the amorphous one of lowest energy was annealed by the learned potential PET-MAD. The amorphous ones were 6 from the NEP fitted to PBEsol. VASP, in r²SCAN+rVV10 without spin, then relaxed each glass's atoms at 0 K. Springs hindered gas molecules from forming while it was hot. The density is an input. So fast a quench leaves far more dangling bonds than a real film has, and the composition may really crystallise or unmix.", "cell": "Number 1 of 6. One cell's values scatter about the glass's.", "atoms_in_the_cell": {"B": 29, "H": 42, "N": 41, "Si": 20}, "structure": {"method": "A learned potential's quench, last relaxed in r²SCAN+rVV10 by our DFT code.", "cubic_cell_side_angstrom": 9.98, "positions_angstrom": {"B": [[1.74, 7.77, 6.62], [5.96, 3.45, 6.42], [8.87, 2.85, 5.12], [0.32, 9.54, 3.29], [3.8, 0.43, 3.59], [5.21, 5.09, 8.18], [9.17, 7.39, 8.92], [1.19, 3.02, 1.21], [3.97, 7.42, 7.47], [8.72, 0.16, 7.49], [3.88, 2.58, 8.51], [8.27, 2.04, 8.95], [6.98, 9.35, 6.17], [9.78, 6.36, 7.42], [1.81, 0.61, 1.67], [2.54, 6.07, 8.03], [2.05, 5.79, 3.91], [6.88, 1.59, 5.14], [7.76, 5.06, 8.77], [1.42, 5.33, 5.82], [6.74, 4.01, 4.19], [6.47, 1.28, 7.62], [5.97, 9.48, 0.91], [9.33, 1.35, 1.86], [4.6, 6.64, 1.22], [8.65, 3.47, 0.88], [9.93, 8.67, 0.92], [0.75, 1.18, 8.69], [0.81, 7.44, 4.5]], "H": [[3.42, 0.11, 7.4], [9.51, 7.59, 7.57], [0.4, 3.95, 3.2], [0.96, 8.09, 5.66], [7.95, 4.12, 8.02], [0.97, 0.31, 5.97], [3.31, 8.05, 1.38], [4.54, 7.13, 0.14], [2.06, 0.75, 0.51], [9.21, 0.64, 0.89], [6.32, 0.08, 9.9], [2.06, 2.9, 4.24], [4.46, 0.81, 5.46], [4.38, 2.38, 7.46], [5.02, 6.3, 3.72], [0.87, 0.16, 9.24], [2.77, 3.02, 8.38], [9.24, 0.45, 2.91], [2.11, 5.26, 2.85], [2.89, 7.25, 8.45], [5.07, 7.22, 2.14], [1.32, 8.56, 7.41], [0.98, 0.26, 3.99], [4.79, 9.23, 0.87], [1.12, 8.3, 9.19], [0.29, 3.72, 8.12], [5.68, 3.9, 7.48], [3.07, 9.11, 9.47], [5.39, 2.3, 4.09], [9.46, 9.34, 7.04], [3.96, 3.65, 3.46], [0.95, 4.22, 6.15], [5.35, 0.72, 7.76], [0.95, 2.07, 3.0], [1.29, 6.69, 1.56], [7.58, 5.86, 5.1], [1.07, 2.12, 9.35], [9.09, 6.02, 6.52], [8.31, 1.71, 5.08], [3.58, 3.42, 6.11], [9.92, 2.51, 4.59], [8.89, 2.74, 9.67]], "N": [[2.12, 5.28, 9.22], [6.86, 7.93, 6.32], [5.35, 2.73, 1.45], [0.6, 5.94, 4.61], [1.02, 9.26, 1.91], [4.1, 5.78, 7.37], [4.45, 9.1, 3.78], [2.72, 5.26, 5.09], [0.8, 1.81, 2.01], [7.36, 0.12, 7.32], [6.98, 7.85, 3.55], [3.95, 1.28, 4.71], [8.28, 2.44, 1.86], [1.36, 6.3, 7.05], [9.2, 5.81, 8.81], [2.6, 3.18, 1.0], [6.37, 0.28, 2.2], [8.65, 8.41, 1.49], [4.96, 8.21, 8.21], [8.72, 5.94, 2.59], [9.25, 1.35, 8.16], [4.08, 1.41, 9.45], [5.73, 4.34, 5.37], [6.45, 2.16, 6.41], [6.47, 5.79, 8.32], [4.91, 6.65, 4.69], [0.13, 3.92, 0.76], [4.1, 5.33, 1.4], [3.18, 7.93, 6.3], [4.71, 4.0, 9.16], [0.26, 8.08, 9.67], [8.21, 4.01, 4.52], [6.31, 4.83, 2.93], [6.75, 0.13, 4.98], [9.78, 8.29, 3.9], [6.88, 2.06, 8.9], [7.49, 4.37, 0.33], [7.8, 7.91, 9.02], [2.26, 7.45, 3.78], [3.17, 0.81, 2.36], [6.41, 2.44, 3.95]], "Si": [[3.67, 1.76, 1.06], [4.3, 5.26, 5.64], [2.05, 7.82, 2.09], [1.69, 1.21, 6.92], [7.21, 7.97, 0.65], [2.81, 2.38, 5.4], [6.15, 9.34, 3.58], [7.25, 5.65, 1.69], [6.72, 1.9, 2.31], [6.67, 6.96, 4.97], [6.52, 7.5, 7.98], [6.1, 3.21, 9.89], [9.42, 4.9, 3.73], [3.68, 7.93, 4.7], [0.5, 4.76, 9.31], [3.3, 4.48, 0.15], [4.84, 4.18, 2.42], [8.57, 7.62, 2.96], [4.15, 9.78, 8.68], [9.89, 2.63, 6.81]]}}, "density": {"method": "It's an input.", "g_per_cm3": 2.49}, "pressure": {"method": "The static pressure at that density, in r²SCAN+rVV10 by our DFT code.", "known_error": "It was within 1.5 GPa of VASP's in 19 films. It depends on the quench, and isn't a prediction of a deposited film's stress.", "gpa": 8.0}, "thermal_conductivity": {"method": "Calculated by the harmonic theory of Allen and Feldman, in r²SCAN+rVV10 without spin, by our plane-wave PAW DFT code. That relaxed the cell's atoms again at its volume, to 0.003 eV/Å, and found its force constants by perturbation theory, at 500 eV and the k-point (¼, ¼, ¼). They were interpolated to 4×4×4 wavevectors, with the long-ranged forces of the Born charges. A mode's diffusivity sums its couplings to the others by the heat flux, and we gave that sum's delta function a Gaussian's standard deviation of 2 meV, which is four spacings of the lower half of the modes. The modes have Bose–Einstein statistics, and the structure is frozen at every temperature. Anharmonicity, the long free paths of sound waves, any electrons' heat and a film's interfaces are left out.", "known_error": "It failed its check, and can read far too low. For 17 films of silicon nitride, silicon and carbon at room temperature, it gave a median 0.7 of the measured value, and 0.4 to 1.0 for eight in ten. It told them apart no better than one constant does. Hydrogenated silicon came out at a third of the measured value, and a bulk diamond-like carbon at under a tenth. Three carbon films read 0.8 to 1.5 at room temperature, and 0.4 to 0.9 at 100 K.", "cautions": ["Some of these results are doubtful; see the notes after them."], "at_300_k_w_per_m_k": 1.14, "along_x_y_and_z_at_300_k_w_per_m_k": [1.2, 1.16, 1.06], "by_temperature_w_per_m_k": {"100 K": 0.42, "150 K": 0.666, "200 K": 0.862, "250 K": 1.02, "300 K": 1.14, "400 K": 1.32, "500 K": 1.43, "600 K": 1.51}, "notes_on_the_results": {"cautions": ["In this cell, halving or doubling the Gaussian changes the value at 100 K by 19%."]}}, "dielectric_response": {"method": "Perturbation theory in r²SCAN+rVV10 by our DFT code, on a shifted 2×2×2 mesh, with the ions' part from the harmonic modes at Γ. One soft mode can dominate that part in a cell.", "known_error": "These weren't checked against measurements, and defect levels in a quenched cell's gap can inflate them. In 16 cells the electronic constant was a median 7% above that of a method in VASP, and the static one 11%.", "electronic_dielectric_constant": 4.65, "static_dielectric_constant": 8.73, "mean_born_charges_e": {"B": 1.8, "H": -0.36, "N": -2.35, "Si": 2.96}}, "run_times": ["r²SCAN+rVV10 relaxation, perturbation theory with a field and Allen–Feldman sums in our DFT code (132 atoms): 767 s on 16 vCPUs (AMD EPYC)."]}